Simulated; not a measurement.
{"formula": "ZrTi3As4", "space_group": "P3m1", "property": "optical response and colour of a metal", "method": {"name": "r²SCAN", "program": "dft", "known_error": "In our tests on 21 metals, its reflectance near 633 nm missed the measured one by 4 percentage points in the median, but by 19 to 28 in copper, TiN and AuAl₂, and in an earlier test by 38 in VN."}, "notes": ["The spectrum is that of independent particles, without local fields or spin–orbit coupling. The free electrons' damping isn't calculated, but taken as 0.1 eV. The transitions between bands are smeared by 0.1 eV, and their lifetimes, which would smooth peaks and dips, are left out.", "A reflectance is a flat surface's at normal incidence, and the colour is that of its mirror reflection in daylight. They and ε are means over polarisations. The film is free-standing and has that mean ε, and the sunlight is AM1.5G. The sphere is far smaller than the wavelength, and a value for a range is a mean over photon energy. The dip is the lowest clear local minimum from 390 to 750 nm, and its place is only rough.", "The lowest plasmon is taken as the first energy at which ε₁ rises through zero with an ε₂ under 2, or under 5 if that zero is sharp. The strongest peak of energy loss can lie far higher. Over 8 eV ε₁ often grazes zero, so the plasmon can be many eV wide, and another zero could have counted. Its energy hasn't been tested against measurement."], "values": {"unscreened_plasma_energy_of_free_electrons_eV": 2.53, "least_unscreened_plasma_energy_over_polarisations_eV": 1.92, "polarisation_of_plasmon_and_onset": "across c", "lowest_plasmon_eV": 19.47, "interband_onset_eV": null, "reflectance_percent": {"450 nm": 43, "550 nm": 45, "633 nm": 48, "650 nm": 48}, "permittivity_at_633_nm": {"ε1": 1.9, "ε2": 16}, "dip_in_reflectance": {"wavelength_nm": 460, "reflectance_percent": 42}, "interband_ε2": {"0.5 eV": 50, "0.75 eV": 43, "1 eV": 36, "1.25 eV": 33, "1.5 eV": 23, "2 eV": 16, "3 eV": 13, "5 eV": 8.9}, "colour_CIELAB": {"L*": 73, "a*": 2, "b*": 3, "C*": 4}, "sunlight_absorbed_by_an_opaque_piece_percent": 47, "daylight_through_a_10_nm_film_percent": 31, "width_of_hyperbolic_range_eV": 0.0, "absorption_of_a_small_sphere_in_water_um2_per_um3": {"400 to 700 nm": 15, "700 to 1350 nm": 5.6}, "mean_interband_ε2_from_800_to_2500_nm": 37}, "structure": {"cell": {"a": 3.694, "c": 12.24}, "sites": [["Zr", "1a", 0, 0, 0], ["Ti", "1a", 0, 0, 0.2721], ["Ti", "1b", "1/3", "2/3", 0.4992], ["Ti", "1b", "1/3", "2/3", 0.7578], ["As", "1a", 0, 0, 0.6281], ["As", "1b", "1/3", "2/3", 0.1433], ["As", "1c", "2/3", "1/3", 0.3856], ["As", "1c", "2/3", "1/3", 0.8688]], "relaxed_in": "r²SCAN", "starting_structure": "a calculated one from the Open Quantum Materials Database"}, "ground_state": {"method": "r²SCAN", "program": "dft", "energy_above_hull_meV_per_atom": 9, "magnetic_order": "none"}, "notes_on_the_results": {"notes": ["The free electrons' plasma energy is 2.53 eV (2.8 across c and 1.9 along c). The plasmon is given for light polarised across c, where the crystal conducts best. That polarisation's ε₁ first rises through zero at 0.55 eV, but with an ε₂ of 47 that is too damped to count as a plasmon. The lowest zero that is sharp, or has little loss, is the plasmon at 19.47 eV.", "For light polarised across c, the ε₂ of the transitions between bands is already over 1 at 0.3 eV, the lowest energy that is looked at, so no onset is given. A clear window, in which it stays under 1 just above the plasmon, is looked for only where the plasmon lies under 5 eV.", "At 633 nm, by axis, ε is 4.0 + 15i across c and −2.2 + 19i along c. Depending on the polarisation, it reflects 45% across c and 55% along c, a contrast of 10 points.", "The absorption of a small sphere of it in water has no strong, clear peak between 0.5 and 5 eV, but rises to 57 μm² per μm³ by 5 eV. The sphere's plasmon needs ε₁ near −3.5 and a small ε₂.", "From 1.18 eV to 2.55 eV, ε₁ is negative for one polarisation and positive for another, and that is the widest of several such stretches. But to count as hyperbolic it has to be larger in size than ε₂ in both, and no such range is 0.05 eV wide. Within that stretch it comes nearest at 1.80 eV, where ε is 2.8 + 15i across c and −3.7 + 20i along c."]}, "run_times": {"this_property": ["r²SCAN single point with independent-particle optics (8 atoms, 576 k-points, 63 empty bands, k·p interpolation between the k-points): 62 min on 4 vCPUs (AMD EPYC)."]}}